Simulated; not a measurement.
{"formula": "Cu8AlSi2", "space_group": "Immm", "property": "Bader charges", "method": {"name": "r²SCAN, with Bader's analysis of the density", "program": "our DFT code", "known_error": "In our tests on over 100 crystals, our DFT code's and VASP's mean charges of an element differed by 0.01 e in the median, and by about 0.3 e at most, in perchlorates, where our DFT code's match a calculation with all the electrons."}, "notes": ["Sites are numbered by element in the order of the structure's list, and are given only where an element's atoms differ by 0.05 e or more.", "A Bader charge is not an oxidation state: in a salt it's usually smaller, and in an alloy it also counts how the atoms share the space.", "Our own script averages the atoms' charges, and gives any maximum of the density on a bond between two like atoms of a non-metal or metalloid to those atoms.", "Electrons between the atoms, as in an electride, count as an atom's unless the density has a maximum there."], "values": {"mean_charges_e": {"Cu": -0.22, "Al": 1.62, "Si": 0.07}, "charges_of_unlike_sites_e": {"Cu1": -0.2, "Cu2": -0.14, "Cu3": -0.27}, "mean_basin_volumes_Å3": {"Cu": 12.7, "Al": 7.2, "Si": 13.2}}, "structure": {"cell": {"a": 3.818, "b": 6.249, "c": 11.304}, "sites": [["Cu", "4g", 0, 0.291, 0], ["Cu", "4i", 0, 0, 0.1593], ["Cu", "8l", 0, 0.2215, 0.3425], ["Al", "2b", 0, 0.5, 0.5], ["Si", "4j", 0.5, 0, 0.3182]], "relaxed_in": "r²SCAN", "starting_structure": "a calculated one from the Alexandria database"}, "ground_state": {"method": "r²SCAN", "program": "our DFT code", "energy_above_hull_meV_per_atom": 41, "magnetic_order": "none"}, "run_times": {"this_property": ["Our DFT code, r²SCAN single point with Bader charges (11 atoms, 648 k-points): 47 s on 4 vCPUs (AMD EPYC)."]}}